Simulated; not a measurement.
{"formula": "Ba3Sn2P4", "space_group": "P2_1/c", "property": "refractive index and optical absorption", "method": {"name": "r²SCAN+rVV10 by independent particles, moved to HSE06's gap, without excitons, local fields, phonons or spin–orbit coupling", "program": "dft", "known_error": "In our tests on 54 crystals with direct gaps over 1.2 eV, it missed the refractive index measured below the gap by 3% on average, while Abbe numbers were about a quarter too high, and absorption near the edge was often only half the measured."}, "notes": ["The onsets share the error of HSE06's gap. In our tests on 150 semiconductors to which it gave 1 to 4 eV, HSE06 missed the measured gap by 0.3 eV on average, and was up to about 1 eV too narrow in ionic ones."], "caution": "The crystal's structure or ground state is in some doubt; see the notes after the results.", "values": {"refractive_index_at_long_wavelengths": 3.0, "electronic_permittivity": 8.99, "refractive_index_at_589_nm": 3.79, "refractive_index_at_589_nm_by_polarisation": {"at 53° from a": 3.59, "along b": 3.87, "at 31° from c": 3.93}, "birefringence_at_long_wavelengths": 0.145, "birefringence_at_589_nm": 0.342, "abbe_number": null, "onset_of_direct_absorption_at_1_per_μm_eV": 1.72, "onset_above_band_gap_eV": 0.38, "onset_of_direct_absorption_at_10_per_μm_eV": 2.08, "direct_absorption_at_589_nm_per_μm": 11, "efficiency_of_an_ideal_solar_cell_0.5_μm_thick_by_direct_absorption_percent": 24.0}, "structure": {"cell": {"a": 7.906, "b": 19.331, "c": 7.878, "beta": 112.82}, "sites": [["Ba", "4e", 0.1813, 0.1955, 0.0515], ["Ba", "4e", 0.233, 0.0614, 0.5481], ["Ba", "4e", 0.2968, 0.688, 0.9302], ["Sn", "4e", 0.2276, 0.5055, 0.5542], ["Sn", "4e", 0.3542, 0.6203, 0.413], ["P", "4e", 0.0268, 0.5571, 0.7099], ["P", "4e", 0.0694, 0.6793, 0.1989], ["P", "4e", 0.4421, 0.1897, 0.8166], ["P", "4e", 0.4688, 0.072, 0.2811]], "relaxed_in": "r²SCAN+rVV10", "starting_structure": "a measured one from the Crystallography Open Database"}, "ground_state": {"method": "r²SCAN+rVV10", "program": "dft", "energy_above_hull_meV_per_atom": 0, "magnetic_order": "none"}, "notes_on_the_results": {"notes": ["Every transition is moved up by 0.38 eV, which makes the least direct gap 1.43 eV, as in HSE06. The band gap in HSE06 is 1.34 eV, and without phonons nothing is absorbed between the two.", "The transition across r²SCAN+rVV10's least direct gap, at Γ, is forbidden or nearly so: its Kane energy 2|p|²/m is under 0.01 eV. The first transition at that point whose mean Kane energy is 1 eV or more lies 1.19 eV higher.", "Some polarisation reaches 1 per μm at 1.53 eV, and at 1.79 eV all of them do, a spread of 0.26 eV. The first polarisation lies at 54° from a and the last at 23° from c, 82° apart. In between, the strongest absorption falls back to 1.6 per μm, at 1.71 eV.", "Up to 8 eV, the mean ε₂, smoothed, has a peak of 12 at 4.2 eV.", "Light of 589 nm lies above the direct gap, so the index there is the real part of a complex one, which we haven't tested and which can change fast with the wavelength. The mean index doesn't rise from 656 nm to 486, where it is 3.69 and 3.40, so it has no Abbe number.", "Sunlight (AM1.5G) offers 35.0 mA/cm² above the band gap of 1.34 eV, of which a film 500 nm thick on a mirror, with no reflection at its front, absorbs 25.2 by direct transitions. With only the radiative loss of a perfect absorber with that gap, a film's efficiency would be 24.0%.", "The remaining notes are on the crystal's structure and ground state.", "At its size, the gap in r²SCAN+rVV10 is typically 20 to 40% too narrow, by our tests, and can be under half the real one."]}, "run_times": {"this_property": ["HSE06 single point with band energies (36 atoms, 6 k-points, bands at 7 k-points): 78 s on 32 vCPUs (AMD EPYC).", "r²SCAN+rVV10 single point with independent-particle optics, 2 runs (36 atoms, 30 k-points): 75 s (1 k-point for the optics, 117 empty bands) and 41 min (252 empty bands) on 16 vCPUs (AMD EPYC).", "Together these used 12 vCPU-hours."]}}